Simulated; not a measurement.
{"step": "Al(CH3)2Cl* → Al(CH3)Cl* + CH3*", "covered_by": "Al*, 24 in the cell, or 17.5 a nm²", "face": "γ-TiAl(110)", "about": "Part of a network of reactions for the thermal atomic layer deposition of TiAl on itself. The slab was cut from the crystal at rev-vdW-DF2's lattice (a = 2.808, c = 4.064 Å), and is 8.4 Å thick, with its lowest 57% of atoms held and Al outermost. Its indices are those of the usual four-atom cell, whose a is √2 times that one. In rev-vdW-DF2 it had the lowest surface energy, by only 1 to 3%, of 8 endings of 5 low-index faces that aren't polar, each in its smallest cell, at chemical potentials midway between those of the film's equilibria with its two neighbouring solids. In rev-vdW-DF2's tests of this slab with Cl, CO and an adatom, a finer k-mesh than the energies' moved an energy of adsorption by up to 0.02 eV (1.3%), a wider cell (where the site was the same) by 0.02 eV (1.4%), and more held layers by 0.09 eV (6.0%), where the percentages are of those energies' mean size. The film is taken to be this form of the crystal, though it may grow in another, or be amorphous. The clean slab has no moment in rev-vdW-DF2, but r²SCAN+rVV10 has a magnetic state that is 5 meV an atom lower, which isn't used.", "method": "Plane-wave PAW DFT in our DFT code. rev-vdW-DF2 made the structures and vibrations, from starts that learned potentials proposed, and r²SCAN+rVV10, optB88-vdW and RPBE are single points on those structures. optB88-vdW is close kin to rev-vdW-DF2, so their agreement shows little. RPBE has no dispersion, so it binds large fragments too weakly, to the slab and to each other. A star marks what is adsorbed. Energies are electronic, with no zero-point energy unless they say so. PET-MAD ran with D3 dispersion. The slab is Al48Ti36, with its lowest 48 atoms held, in a cell of 1.37 nm² by 30 Å, with a dipole correction. Its k-mesh is 2×2 shifted for structures and 3×3 for energies, which are extrapolated from a Gaussian smearing of 0.2 eV. Each energy had a search for lower electronic states. rev-vdW-DF2's also tested for a magnet, and the other methods have spin only where it found one. In a bond or a structure the slab's atoms are marked (s) and the layer's (l), and z is from the slab's highest atom under the layer alone. Atoms count as bonded within 1.22 times the sum of their covalent radii plus 0.1 Å, and hollows of different stacking aren't told apart. Wavenumbers are with the slab held still, so by the reduced mass the stretch of a bond to one of its atoms is too low, by up to about half where that atom is much the lighter. The layer is held still too, so the stretch of a heavy atom's bond to one of its light atoms can be several times too low. The layer serves as the surface. Its atoms stay near their places in the lowest arrangement found in which all touch the slab, and none of the slab's moves by over about 1.8 Å. Each energy is taken against that layer alone. Whatever the equation names is added to the whole layer. Whether such a layer would form, or last at a process's temperature, isn't tested here. Each reactant and product is at its lowest found, in a cell of its own with the whole layer.", "the_layer_alone_in_rev-vdW-DF2": {"copies_by_their_bonds": {"Al to 4 Al and 1 Ti": 12, "Al to 1 Al": 12}, "contacts_of_bonding_length_between_copies": {"Al–Al": 72}}, "search": "The learned potential PET-MAD began 18 scans and 40 guesses with the bonds half made, and refined the lowest. DFT tried 3 of its lowest paths, and a lower one may exist. Moves between sites are taken to be faster than the step.", "known_errors": ["Against 15 barriers of small molecules on Ru, Rh, Ir and NiAl, derived from measurements (three are those of functionals that match molecular beams, one of them RPBE), the mean absolute error was 0.41 eV (46% of the mean size) in rev-vdW-DF2, 0.50 (55%) in r²SCAN+rVV10, 0.35 (39%) in optB88-vdW and 0.16 (18%) in RPBE. On average rev-vdW-DF2 put the 7 from the gas 0.56 eV (77%) too low, the 5 splittings on the surface 0.29 eV (31%) too low and the 3 recombinations 0.28 eV (22%) too high. In rev-vdW-DF2, 29 differences between them of over 0.2 eV (0.87 on average) were 58% off, and 86% had the right sign. So rev-vdW-DF2 missed our pass mark (0.2 eV and 25%, with differences under 50% off and 85% right in sign). RPBE met it. Trends between faces are barely tested. No measured case had a halogen, a precursor or a large ligand, or was on Mo or a silicide.", "In all 26 whole reactions that were checked against tabulated enthalpies (of metal halides, carbonyls and RuO₄), all four methods put the way from the gaseous precursor to the film too far uphill, by a mean 1.6 to 1.9 eV a molecule (47% to 57% of the mean size). Their spread doesn't show this error, and how it's shared among the steps is unknown.", "That check is of clean faces. Among spectators only two values were checked, water's binding among O on Ru and CO's barrier to burning among O on Rh (with 0.44 of a layer, against the measured 0.5), and the mean absolute error was 0.18 eV (20% of the mean size) in rev-vdW-DF2, 0.33 (37%) in r²SCAN+rVV10, 0.18 (21%) in optB88-vdW and 0.27 (30%) in RPBE. These are too few for a pass.", "A lower arrangement may exist. A fragment that is no step's reactant has seldom had such a start.", "Of 161 random states and tops on covered faces, a search twice as long from another seed found one lower by over 0.1 eV for 29 (18%), by 1.12 eV at most, and only a higher one for 25. It found one for 1 of the 2 that had none.", "In 14 random cases with no spin in the narrower cells, VASP's r²SCAN+rVV10 gave the saddles' heights over their two ends within 0.008 eV of this program's on average (1.0% of their mean size), and 0.04 eV at worst."], "outcome": "The top is a saddle that was converged on DFT's forces, with a negative curvature along its mode. DFT relaxations from its two sides gave the structures before and after it. Those could stop at 0.05 eV/Å, so either may be a shelf and no true minimum.", "top_above_the_reactants_eV": {"covered": {"r²SCAN+rVV10": 0.53, "RPBE": 0.69}, "clean": {"rev-vdW-DF2": 0.08, "r²SCAN+rVV10": 0.11, "optB88-vdW": 0.08, "RPBE": 0.08}}, "top_above_the_free_molecule_eV": {"covered": {"r²SCAN+rVV10": -0.65, "optB88-vdW": -0.59, "RPBE": 0.27, "signs": "differ, but only by RPBE's"}, "clean": {"rev-vdW-DF2": -1.22, "r²SCAN+rVV10": -1.37, "optB88-vdW": -1.21, "RPBE": -0.42}}, "rise_of_the_top_from_the_clean_face_eV": {"r²SCAN+rVV10": 0.73, "optB88-vdW": 0.61, "RPBE": 0.69, "signs": "agree"}, "rates": {"about": "By transition-state theory, at kT/h over the highest in free energy of the top and the two sides, with no tunnelling, diffusion or count of equivalent paths. Where two fragments meet, a constant is per site, and is to be multiplied by both coverages. The adsorbate's atoms vibrate harmonically on a rigid slab, with imaginary modes and those under 50 cm⁻¹ raised to that, which understates the entropy of what is loosely bound. They leave out the layer's own vibrations and the entropy of its arrangements. The products apart have no energy here, so no rise to them is counted.", "°C": [200, 300, 400], "forward": {"rev-vdW-DF2_zero_point_change_to_the_top_eV": -0.01, "rev-vdW-DF2_prefactor_over_the_top_at_300_°C_per_s": "1.0e+12", "log10_rate_constant_per_s": {"rev-vdW-DF2": [6.6, 7.6, 8.2], "r²SCAN+rVV10": [6.5, 7.4, 8.1], "optB88-vdW": [5.7, 6.8, 7.6], "RPBE": [4.8, 6.0, 6.9], "range": [1.8, 1.6, 1.3], "range_without_RPBE": [0.9, 0.8, 0.6]}}, "from_the_gas": {"about": "Of an ideal gas that is trapped at every collision, and then either leaves or takes this step, on 15 sites a nm².", "collisions_per_site_and_s_at_10_Pa": [8400.0, 7600.0, 7000.0], "log10_chance_per_collision": {"rev-vdW-DF2": [-0.1, -0.4, -0.9], "r²SCAN+rVV10": [0.0, -0.2, -0.6], "optB88-vdW": [-0.1, -0.4, -0.9], "RPBE": [-8.5, -7.9, -7.4], "range": [8.5, 7.7, 6.8], "range_without_RPBE": [0.1, 0.2, 0.3]}}}, "in_rev-vdW-DF2": {"apart": {"Al(CH3)2Cl*": "Al to 1 Al; Cl to 1 Al", "CH3*": "C to 1 Al"}, "along_the_path": {"before": {"eV_against_the_top_on_the_structures_mesh": -0.04, "parting_Al1–C6_Å": 2.26, "bonded": "Al to 2 Al; C to 1 Al; Cl to 1 Al"}, "top": {"eV_against_the_top_on_the_structures_mesh": 0.0, "parting_Al1–C6_Å": 2.73, "bonded": "Al to 2 Al; C to 1 Al; Cl to 1 Al"}, "after": {"eV_against_the_top_on_the_structures_mesh": -0.32, "parting_Al1–C6_Å": 4.28, "bonded": "Al to 2 Al; C to 1 Al; Cl to 1 Al"}}, "at_the_top": {"bonds_to_the_slab_Å": {"Al1–Al(l)": [2.63, 2.95], "C6–Al(l)": [2.05], "Cl10–Al(l)": [2.44]}, "own_bonds_Å": {"Al1–C2": 1.97, "Al1–Cl10": 2.33}, "bader_charge_e": -1.04, "bader_charges_e": {"Al1": 1.27, "C2": -0.7, "C6": -0.79, "Cl10": -0.88}, "work_function_eV": {"the_layer_alone": 4.44, "with_it": 4.34}, "wavenumbers_cm-1": "39i 57 64 78 91 125 134 147 177 199 212 303 415 560 602 638 655 659 1160 1164 1382 1389 1398 1402 2886 2929 2979 3003 3021 3034", "structure_Å": "Al1 0.00 0.00 4.77; C2 -0.31 -0.61 6.61; H3 0.51 -0.33 7.29; H4 -1.24 -0.16 6.98; H5 -0.44 -1.71 6.64; C6 2.57 -0.90 4.95; H7 3.63 -1.21 4.82; H8 2.08 -1.70 5.51; H9 2.60 0.02 5.56; Cl10 0.96 2.10 5.03; Al(l) -1.72 -0.75 2.92; Al(l) 2.18 -0.79 2.94; Al(l) 2.11 2.30 2.88"}}, "doubts": ["Some of these results are doubtful; see the notes after them."], "notes_on_the_results": {"doubts": ["In rev-vdW-DF2 1 of 5 starts of Al(CH3)2Cl* didn't stay as they were. The lowest of those became Al(CH3)Cl* + CH3*, 0.20 eV above the given state, which may be short-lived."]}, "run_times": ["a search for a fragment's layers with the learned potential PET-MAD (114 atoms): 3,559 s on 16 vCPUs (AMD EPYC).", "anneals by molecular dynamics, and relaxations with a learned potential, and not DFT (108 atoms): 106 s on one shared H100.", "relaxations with a learned potential, and not DFT (108 atoms): 1 s on one shared H100.", "rev-vdW-DF2 relaxation of a slab in our DFT code, 2 runs (108 atoms): 40 to 78 s each on 16 vCPUs (AMD EPYC, Intel Xeon).", "rev-vdW-DF2 single point on a slab in our DFT code, with a search for lower electronic states, 4 runs (108 to 118 atoms): 25 to 504 s each on 16 vCPUs (AMD EPYC, Intel Xeon).", "a search for a fragment's poses with the learned potential PET-MAD (118 atoms): 1,102 s on 16 vCPUs (AMD EPYC).", "a search for a step's saddles with the learned potential PET-MAD (118 atoms): 2,107 s on 16 vCPUs (Intel Xeon).", "rev-vdW-DF2 search for a saddle and its ends in our DFT code, with the learned potential PET-MAD choosing the steps (118 atoms): 1,229 s on 16 vCPUs (Intel Xeon).", "r²SCAN+rVV10 single point on a slab in our DFT code, with a search for lower electronic states, 2 runs (108 to 118 atoms): 268 to 521 s each on 16 vCPUs (Intel Xeon).", "optB88-vdW single point on a slab in our DFT code, with a search for lower electronic states, 2 runs (108 to 118 atoms): 95 to 187 s each on 16 vCPUs (Intel Xeon).", "RPBE single point on a slab in our DFT code, with a search for lower electronic states, 2 runs (108 to 118 atoms): 35 to 178 s each on 16 vCPUs (AMD EPYC, Intel Xeon).", "rev-vdW-DF2 force constants of an adsorbate by finite differences in our DFT code, 2 runs (118 atoms): 479 to 1,533 s each on 16 vCPUs (AMD EPYC, Intel Xeon)."]}